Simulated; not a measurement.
{"formula": "LiPuVF6", "space_group": "P-31c", "property": "magnetic ground state among collinear orders", "method": {"name": "r²SCAN+U (U = 1 eV on V)", "program": "dft", "known_error": "On oxides and halides with a U in our tests, it told rightly whether a magnet has a net moment or is an antiferromagnet in 158 of 184, missed measured ordered moments by 0.3 μB on average, and gave an order to 10 of 11 that really have none."}, "notes": ["The moments are spins alone, and a site's is that within a sphere whose radius is about 0.4 of its atom's shortest bond.", "The values with spin–orbit coupling rest on a further run, with no atom moved and the spins started along c. All the others leave it out. A small change in an actinide's spin doesn't show that the coupling matters little.", "A partly filled 5f shell has several states in r²SCAN, and a calculation can end in one that is up to 0.1 eV per atom above the lowest, with another gap and another ranking of the magnetic orders.", "The moments on plutonium are the spins alone, without the orbital moment, which opposes the spin and is usually as large or larger. The real moments on plutonium, and their order, may be quite different, or they may vanish. With five 5f electrons plutonium's real moment is about 1 μB at most, and with six it is zero, so a larger spin here doesn't mean a larger real moment.", "r²SCAN puts the filled 5f levels of plutonium too high and the empty ones too low, so the real gap may be much wider than r²SCAN's, as it was by 1.5 to 2 eV in our tests of three dioxides."], "caution": "Some of these results are doubtful; see the notes after them.", "values": {"magnetic_order": "antiferromagnetic", "kind_of_order_is_decided_in_this_method": true, "net_moment_μB_per_formula_unit": 0.0, "site_moments_μB": {"Pu": [4.44, -4.44], "V": [2.24, -2.24]}, "with_spin_orbit": {"sizes_of_spin_moments_μB": {"Pu": 4.29, "V": 2.25}}, "without_it_on_the_same_k_points": {"sizes_of_spin_moments_μB": {"Pu": 4.44, "V": 2.24}}, "list_of_orders": [{"order": "parallel spins", "energy_meV_per_magnetic_atom": 0}, {"order": "the ground state's order (spins opposed in 1/3 of the Pu–V pairs at 3.97 Å and 2/3 of the V–V pairs at 6.01 Å)", "energy_meV_per_magnetic_atom": 2.4}, {"order": "spins opposed in 1/3 of the Pu–V pairs at 3.97 Å and 1/3 of the V–V pairs at 6.01 Å", "energy_meV_per_magnetic_atom": 3.9}, {"order": "Pu opposed to V (spins opposed in all of the Pu–V pairs at 3.97 Å and none of the V–V pairs at 6.01 Å)", "energy_meV_per_magnetic_atom": 17.0}]}, "structure": {"cell": {"a": 5.21, "c": 10.285}, "sites": [["Li", "2c", "1/3", "2/3", 0.25], ["Pu", "2b", 0, 0, 0], ["V", "2d", "2/3", "1/3", 0.25], ["F", "12i", 0.0066, 0.3526, 0.1389]], "relaxed_in": "r²SCAN+U (U = 1 eV on V)", "starting_structure": "a calculated one from the Alexandria database"}, "ground_state": {"method": "r²SCAN+U", "program": "dft", "energy_above_hull_meV_per_atom": 65}, "notes_on_the_results": {"notes": ["By their coarse meshes of k-points, the list's energies can be several meV off.", "Spins are opposed in 1/3 of the Pu–V pairs at 3.96 Å and in none of the Pu–Pu pairs at 5.14 Å. The spins form (100) layers 1.5 Å apart, three up and three down.", "This is the lowest state found from nine collinear starts. The list's distances and energies, per Pu or V atom, are from rougher runs with fewer k-points, on the structure relaxed from parallel spins. With the two compared states relaxed and with the full k-points, this state lies 2.1 meV per Pu or V atom below parallel spins. The list leaves out further states, from +7.7 up.", "In its magnetic order, a distortion strains the crystal by up to 0.4% and shifts atoms by up to 0.03 Å, which is averaged out in the structure that is given. Before that averaging, Pu has 6 F (4 at 2.30 and 2 at 2.34 Å)."]}}